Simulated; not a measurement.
{"formula": "RbC8", "space_group": "Fddd", "property": "plasma frequency and Fermi velocity", "method": {"name": "r²SCAN", "program": "Our DFT code and BoltzTraP2 26.3.1", "known_error": "In our tests on 28 metals, its plasma frequencies missed the measured ones by 13% in the median and were mostly too high, most of all in the magnets Fe and FeSn, at 1.7 and 2.6 times the measured."}, "notes": ["BoltzTraP2 interpolated the bands from 407 irreducible k-points. The sums over the Fermi surface are at 300 K, without spin–orbit coupling. The plasma frequency is Drude's, unscreened. All electrons are taken to have one mean free path λ, which isn't calculated. Correlations that make electrons heavier are left out."], "structure": {"origin_choice": 2, "cell": {"a": 4.949, "b": 8.572, "c": 22.651}, "sites": [["Rb", "8a", 0.125, 0.125, 0.125], ["C", "32h", 0.1249, 0.2917, 0.5012], ["C", "32h", 0.125, 0.2916, 1]], "relaxed_in": "r²SCAN", "starting_structure": "a calculated one from the Materials Project"}, "values": {"plasma_frequency_eV": 3.98, "rms_fermi_velocity_1e5_m_per_s": 6.39, "resistivity_times_mean_free_path_1e-16_ohm_m2": 22.1, "lowest_plasma_frequency_eV": 1.06, "highest_plasma_frequency_eV": 4.83, "resistivity_times_mean_free_path_along_best_axis_1e-16_ohm_m2": 15.4, "resistivity_times_mean_free_path_along_worst_axis_1e-16_ohm_m2": 174}, "ground_state": {"method": "r²SCAN", "program": "our DFT code", "energy_above_hull_meV_per_atom": 0, "magnetic_order": "none"}, "notes_on_the_results": {"notes": ["The plasma frequency is 4.83 eV along b, 4.81 along a and 1.06 along c, with a root mean square of 3.98.", "The resistivity times λ is 15.4 × 10⁻¹⁶ Ω m² along a, 15.4 along b and 174 along c, with a harmonic mean of 22.1.", "The remaining notes are on the crystal's structure and ground state.", "An estimate puts this formula's other structure higher. It rests on a stored DFT result in VASP's r²SCAN, shifted by a fit to the scale of our DFT code's r²SCAN. Only the shift depends on a structure that a learned potential relaxed."]}, "run_times": {"this_property": ["Our DFT code, r²SCAN single point with band energies, 5 runs (18 atoms, 225 k-points): from 7 s (bands at 69 k-points) to 17 s (bands at 320 k-points) on 16 vCPUs (AMD EPYC), summing to 70 s.", "BoltzTraP2, band interpolation and Boltzmann transport, 3 runs (18 atoms, 7 bands): from 6 s (407 irreducible k-points) to 7 s (176 irreducible k-points) on 4 vCPUs (Intel Xeon), summing to 20 s.", "Together these used 20 vCPU-minutes."]}}